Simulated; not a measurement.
{"formula": "Hf2TiO6", "space_group": "P4_2/mnm", "property": "electric field gradients and quadrupole couplings", "method": {"name": "r²SCAN", "program": "dft", "known_error": "In our tests on 74 crystals, 83 quadrupole couplings of various elements lay typically 10% from the measured ones, and within 25% four times in five, though small ones can be far off."}, "notes": ["The gradients are for atoms at rest. Vzz is the tensor's principal value of largest size. A coupling is the size of eQVzz/h, for the isotope's tabulated quadrupole moment Q (Stone, IAEA, INDC(NDS)-0833, 2021). A site's number counts its element's sites in the structure's order.", "Spin–orbit coupling is left out, which can move the gradients at and beside Hf. In our tests it moved some heavy elements' by next to nothing, and Bi's in Bi₂Se₃ by over half.", "The remaining notes are on the crystal's structure and ground state.", "In a wide-gap oxide of Ti, V, Nb, Ta, Mo or W, the gap in r²SCAN is typically 0 to 15% below the measured edge of absorption, by our tests."], "caution": "Some of these results are doubtful; see the notes after them.", "values": {"sites": {"Hf": {"Vzz_1e21_V_per_m2": 15.5, "asymmetry": 0.75, "isotope": "177Hf", "quadrupole_coupling_size_MHz": 1260, "highest_NQR_line_MHz": 254}, "Ti": {"Vzz_1e21_V_per_m2": -1.95, "asymmetry": 0.45, "Vzz_axis": "along c", "isotope": "49Ti", "quadrupole_coupling_size_MHz": 11.6, "highest_NQR_line_MHz": 2.44}, "O1": {"Vzz_1e21_V_per_m2": 2.88, "asymmetry": 0.95, "isotope": "17O", "quadrupole_coupling_size_MHz": 1.78, "highest_NQR_line_MHz": 0.475}, "O2": {"Vzz_1e21_V_per_m2": -1.93, "asymmetry": 0.94, "isotope": "17O", "quadrupole_coupling_size_MHz": 1.19, "highest_NQR_line_MHz": 0.319}}}, "structure": {"cell": {"a": 4.756, "c": 9.4}, "sites": [["Hf", "4e", 0, 0, 0.3329], ["Ti", "2a", 0, 0, 0], ["O", "4f", 0.2956, 0.2956, 0], ["O", "8j", 0.3089, 0.3089, 0.3411]], "relaxed_in": "r²SCAN", "starting_structure": "a calculated one from the Alexandria database"}, "ground_state": {"method": "r²SCAN", "program": "dft", "energy_above_hull_meV_per_atom": 50, "magnetic_order": "none"}, "notes_on_the_results": {"notes": ["Where the asymmetry is near 1, Vzz's sign and axis say little."]}, "run_times": {"this_property": ["r²SCAN single point with electric field gradients (18 atoms, 192 k-points): 11 s on 4 vCPUs (AMD EPYC)."]}}